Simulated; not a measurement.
{"formula": "La5RhGe2", "space_group": "Pbam", "property": "magnetic ground state among collinear orders", "method": {"name": "r²SCAN", "program": "dft", "known_error": "On metals with no moment on V to Ni or in an f shell in our tests, it told rightly whether a magnet has a net moment or is an antiferromagnet in 4 of 7, gave moments to 7 of 18 that have no magnetic order, and made weak magnets' moments several times too large. Its competing phases and elements may have used any of our builds. Put on one zero, their energies agreed within 0.13 meV per atom in nine of ten, but about one magnetic run in fifty ended in another state."}, "notes": ["The moments are spins alone, and a site's is that within a sphere whose radius is about 0.4 of its atom's shortest bond.", "A label such as La1 counts that element's sites, in the structure's order."], "caution": "Some of these results are doubtful; see the notes after them.", "values": {"magnetic_order": "ferromagnetic", "kind_of_order_is_decided_in_this_method": false, "net_moment_μB_per_formula_unit": 0.79, "magnetisation_T": 0.039, "site_moments_μB": {"La1": 0.11, "La2": 0.03, "La3": 0.06}, "spin_polarisation_at_fermi_level_percent": -7, "list_of_orders": [{"order": "parallel spins", "energy_meV_per_magnetic_atom": 0}, {"order": "no moments", "energy_meV_per_magnetic_atom": 4.9}]}, "structure": {"cell": {"a": 8.101, "b": 12.753, "c": 4.529}, "sites": [["La", "2a", 0, 0, 0], ["La", "4g", 0.1636, 0.2872, 0], ["La", "4h", 0.1822, 0.5692, 0.5], ["Rh", "2c", 0, 0.5, 0], ["Ge", "4h", 0.0586, 0.8293, 0.5]], "relaxed_in": "r²SCAN", "starting_structure": "a calculated one from the Alexandria database"}, "ground_state": {"method": "r²SCAN", "program": "dft", "energy_above_hull_meV_per_atom": 13}, "notes_on_the_results": {"notes": ["By their coarse meshes of k-points, the list's energies can be several meV off.", "The polarisation is averaged over about 0.1 eV, and is negative since it favours the minority spin.", "The crystal lies 13 meV per atom above another structure of this formula, one built by analogy with a form of Ce₅RhGe₂, in space group Pnma.", "The magnetic order is undecided, since a rougher run with opposed spins, which are slight within the atomic spheres, ended near or below parallel spins and wasn't followed up. The values are for the lowest of the other states. DFT often gives a metal weak moments that the real one lacks, so this one's may not be real.", "No state is clearly lower than this one, of those found from nine collinear starts. The list's distances and energies, per magnetic atom, are from rougher runs with fewer k-points, on the structure relaxed from parallel spins. With the full k-points, and relaxed only where that promised a gain, the best other state lies 4.8 meV per magnetic atom higher. Most of the moment lies outside the spheres of the atoms that count as magnetic, so these energies aren't couplings between those atoms' spins. One rougher run, whose opposed spins are slight within the atomic spheres, ended 0.4 meV per magnetic atom above parallel spins, and isn't counted among the other states. So parallel spins may lead by less or not at all. The atoms that count as magnetic here are 3/5 of the La."]}}